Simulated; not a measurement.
{"formula": "Zr5Si3", "space_group": "P6_3/mcm", "property": "relaxed structure and ground state", "method": {"name": "LDA", "program": "dft", "in_general": "The crystal is relaxed with density functional theory in a plane-wave PAW code, using LDA, the local density approximation, with spin. DFT starts from a learned potential's guess (PET-MAD or PET-OMat) where that lies near the starting structure, and from the starting structure too where the guess goes far. A few collinear magnetic orders are tried wherever a moment survives, and the relaxation keeps the starting symmetry unless such an order lowers it. All this is at 0 K, for perfectly ordered crystals, without zero-point energy, spin–orbit coupling, a Hubbard U or long-range dispersion forces.", "caveats": ["Its PAW files were made for PBE, and in tests two programs' LDA formation energies typically differed by 0.01 eV per atom, and by 0.02 in oxides."]}, "structure": {"cell": {"a": 7.883, "c": 5.467}, "sites": [["Zr", "4d", "1/3", "2/3", 0], ["Zr", "6g", 0.2529, 0, 0.25], ["Si", "6g", 0.6104, 0, 0.25]], "relaxed_in": "LDA", "starting_structure": "a measured one from the Crystallography Open Database", "before_relaxation": {"space_group": "P6_3/mcm", "cell": {"a": 7.886, "c": 5.558}, "sites": [["Zr", "4d", "1/3", "2/3", 0], ["Zr", "6g", 0.25, 0, 0.25], ["Si", "6g", 0.61, 0, 0.25]]}}, "values": {"volume_Å3_per_atom": 18.39, "density_g_per_cm3": 6.1, "formation_energy_eV_per_atom": -0.875, "band_gap_eV": 0.0, "magnetic_order": "none"}, "measured": ["Measured at an unlisted temperature: a = 7.886 Å and c = 5.558 Å (Monatshefte für Chemie 84, 677, 1953; COD 1540890). The relaxed volume is 1.7% smaller. In the measured cell, the relaxed fractional coordinates put every atom within 0.03 Å of its measured place."], "notes_on_the_results": {"notes": ["Relaxed Zr₅Si₃: space group P6_3/mcm, 16 atoms in the primitive cell, 18.39 Å³ per atom, 6.10 g/cm³", "Neighbours: Zr1 has 8 Zr (2 at 2.73 and 6 at 3.29 Å) and 6 Si at 2.79 Å. Zr2 has 5 Si (2 at 2.70, 1 at 2.82 and 2 at 2.94 Å) and 10 Zr (4 at 3.29, 4 at 3.38 and 2 at 3.45 Å). Si has 9 Zr at 2.70 to 2.94 Å. The shortest Si–Si distance is 3.24 Å.", "Formation energy: −0.875 eV per atom, from ω-Zr (space group P6/mmm; LDA puts this form 15 meV per atom lower than hcp Zr) and Si (space group Fd-3m).", "Magnetism: no moments. No lower state came from starting with parallel spins.", "Band gap (LDA): none, so it is a metal. The density of states at the Fermi level, averaged over about 0.1 eV, is 0.38 per eV per atom."]}, "run_times": {"this_calculation": ["LDA single point, 5 runs (16 atoms): from 4 s (175 k-points, light settings) to 11 s (175 k-points, spin-polarised, light settings) on 4 vCPUs (AMD EPYC), summing to 41 s.", "LDA relaxation (16 atoms, 175 k-points, 6 steps): 52 s on 16 vCPUs (AMD EPYC).", "LDA single point with band energies (16 atoms, 175 k-points, bands at 96 k-points): 7 s on 16 vCPUs (AMD EPYC).", "Together these used 18 vCPU-minutes."]}}